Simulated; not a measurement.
{"formula": "HfTiN2", "space_group": "P6_3/mmc", "property": "electric field gradients and quadrupole couplings", "method": {"name": "r²SCAN", "program": "dft", "known_error": "In our tests on 74 crystals, 83 quadrupole couplings of various elements lay typically 10% from the measured ones, and within 25% four times in five, though small ones can be far off."}, "notes": ["The gradients are for atoms at rest. Vzz is the tensor's principal value of largest size. A coupling is the size of eQVzz/h, for the isotope's tabulated quadrupole moment Q (Stone, IAEA, INDC(NDS)-0833, 2021).", "Spin–orbit coupling is left out, which can move the gradients at and beside Hf. In our tests it moved some heavy elements' by next to nothing, and Bi's in Bi₂Se₃ by over half."], "caution": "Some of these results are doubtful; see the notes after them.", "values": {"sites": {"Hf": {"Vzz_1e21_V_per_m2": 0.12, "asymmetry": 0.0, "isotope": "177Hf", "quadrupole_coupling_size_MHz": 9.45, "highest_NQR_line_MHz": 2.03}, "Ti": {"Vzz_1e21_V_per_m2": 0.57, "asymmetry": 0.0, "isotope": "49Ti", "quadrupole_coupling_size_MHz": 3.43, "highest_NQR_line_MHz": 0.735}, "N": {"Vzz_1e21_V_per_m2": -0.49, "asymmetry": 0.0, "Vzz_axis": "along c", "isotope": "14N", "quadrupole_coupling_size_MHz": 0.241, "highest_NQR_line_MHz": 0.181}}}, "structure": {"cell": {"a": 3.094, "c": 10.312}, "sites": [["Hf", "2a", 0, 0, 0], ["Ti", "2c", "1/3", "2/3", 0.25], ["N", "4f", "1/3", "2/3", 0.6231]], "relaxed_in": "r²SCAN", "starting_structure": "a calculated one from the Alexandria database"}, "ground_state": {"method": "r²SCAN", "program": "dft", "energy_above_hull_meV_per_atom": 51, "magnetic_order": "none"}, "notes_on_the_results": {"notes": ["By Löwdin's projections, N's p orbital along the axis of Vzz holds 1.42 electrons, and the two across it 1.42 each on average. These counts move charge from anions to cations, so they compare only between sites with like neighbours, and to about 0.03 electron. In our tests an imbalance of under 0.2 electron followed the gradient poorly.", "At Hf and Ti, a coarser mesh of k-points may change the gradient by up to a quarter, or by 0.04 × 10²¹ V/m² where it is small.", "The remaining notes are on the crystal's structure and ground state.", "Another structure of this formula, one from Alexandria in space group I4_1/amd, lies 12 meV per atom below the crystal.", "The ground state's bands, in r²SCAN, touch or overlap only slightly, and that functional can close a real gap."]}, "run_times": {"this_property": ["r²SCAN single point with electric field gradients (8 atoms, 5,408 k-points): 8 s on 16 vCPUs (AMD EPYC).", "r²SCAN single point with electric field gradients (8 atoms, 3,087 k-points): 28 s on 4 vCPUs (Intel Xeon).", "r²SCAN single point (8 atoms, 1,280 k-points): 8 s on 4 vCPUs (AMD EPYC).", "Together these used 4.5 vCPU-minutes."]}}